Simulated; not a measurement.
{"formula": "Ba2MgC6O6N6", "space_group": "R-3", "property": "infrared spectrum", "method": {"name": "r²SCAN, from the harmonic vibrations at Γ and the Born charges", "program": "dft", "known_error": "In our tests of r²SCAN on 200 measured infrared and Raman lines of 41 crystals, half of the frequencies were within 1.6% and nine in ten within 7%, soft ones worst, but no intensity was compared with a measurement."}, "notes": ["By symmetry, the optical modes are 10Ag + 10Eg, seen in Raman spectra alone; and 10Au + 10Eu, seen in infrared spectra alone.", "The lines are at their harmonic, transverse frequencies. Stability away from Γ wasn't calculated. Intensities are areas, averaged over directions and for a mole of the formula as it's written. A relative one has the largest as 100, and is null where symmetry forbids the line. Brackets give the direction of the field that is absorbed. Only the main shares of the kinetic energy are given. A line with no motion named may still stretch bonds.", "The remaining notes are on the crystal's structure and ground state.", "The gap in r²SCAN is typically 20 to 30% too narrow, by our tests."], "structure": {"cell": {"a": 6.986, "c": 16.975}, "sites": [["Ba", "6c", 0, 0, 0.216], ["Mg", "3a", 0, 0, 0], ["C", "18f", 0.0583, 0.2121, 0.5896], ["O", "18f", 0.0265, 0.7772, 0.0778], ["N", "18f", 0.0595, 0.219, 0.4101]], "relaxed_in": "r²SCAN", "starting_structure": "a measured one from the Crystallography Open Database"}, "values": {"infrared_active_lines": 20, "strongest_line_cm-1": 1483, "its_intensity_km_per_mol": 7259, "total_intensity_km_per_mol": 16359, "highest_polar_longitudinal_frequency_cm-1": 1589, "lines": [{"frequency_cm-1": 85, "symmetry": "Ag", "relative_intensity": null, "raman_active": true, "kinetic_energy": "Ba 100%"}, {"frequency_cm-1": 90, "symmetry": "Eg", "relative_intensity": null, "raman_active": true, "kinetic_energy": "Ba 78%"}, {"frequency_cm-1": 113, "symmetry": "Au (∥ c)", "relative_intensity": 3, "raman_active": false, "kinetic_energy": "Ba 48%, N 23%, C 16%"}, {"frequency_cm-1": 132, "symmetry": "Eu (⊥ c)", "relative_intensity": 5, "raman_active": false, "kinetic_energy": "Ba 47%, O 18%"}, {"frequency_cm-1": 157, "symmetry": "Eg", "relative_intensity": null, "raman_active": true, "kinetic_energy": "O 36%, N 24%, Ba 20%", "motion": "shifts C₃O₃N₃ groups"}, {"frequency_cm-1": 180, "symmetry": "Eu (⊥ c)", "relative_intensity": 2, "raman_active": false, "kinetic_energy": "N 50%, O 31%", "motion": "turns C₃O₃N₃ groups"}, {"frequency_cm-1": 185, "symmetry": "Eg", "relative_intensity": null, "raman_active": true, "kinetic_energy": "O 51%, N 30%, C 17%", "motion": "turns C₃O₃N₃ groups"}, {"frequency_cm-1": 192, "symmetry": "Au (∥ c)", "relative_intensity": 0, "raman_active": false, "kinetic_energy": "O 66%, N 18%", "motion": "turns C₃O₃N₃ groups"}, {"frequency_cm-1": 193, "symmetry": "Ag", "relative_intensity": null, "raman_active": true, "kinetic_energy": "O 64%, N 19%, C 16%", "motion": "turns C₃O₃N₃ groups"}, {"frequency_cm-1": 228, "symmetry": "Ag", "relative_intensity": null, "raman_active": true, "kinetic_energy": "N 52%, C 32%, O 16%", "motion": "shifts C₃O₃N₃ groups"}, {"frequency_cm-1": 259, "symmetry": "Eu (⊥ c)", "relative_intensity": 3, "raman_active": false, "kinetic_energy": "O 50%, N 42%", "motion": "bends C₃O₃N₃ groups"}, {"frequency_cm-1": 266, "symmetry": "Au (∥ c)", "relative_intensity": 0, "raman_active": false, "kinetic_energy": "O 35%, Mg 34%, N 24%", "motion": "bends C₃O₃N₃ groups"}, {"frequency_cm-1": 277, "symmetry": "Eg", "relative_intensity": null, "raman_active": true, "kinetic_energy": "N 64%, O 35%", "motion": "bends C₃O₃N₃ groups"}, {"frequency_cm-1": 294, "symmetry": "Eu (⊥ c)", "relative_intensity": 14, "raman_active": false, "kinetic_energy": "Mg 75%", "motion": "stretches Mg–O"}, {"frequency_cm-1": 337, "symmetry": "Ag", "relative_intensity": null, "raman_active": true, "kinetic_energy": "O 84%, N 15%", "motion": "bends C₃O₃N₃ groups"}, {"frequency_cm-1": 353, "symmetry": "Au (∥ c)", "relative_intensity": 5, "raman_active": false, "kinetic_energy": "Mg 59%, O 35%", "motion": "stretches Mg–O"}, {"frequency_cm-1": 482, "symmetry": "Eg", "relative_intensity": null, "raman_active": true, "kinetic_energy": "O 82%", "motion": "bends C₃O₃N₃ groups"}, {"frequency_cm-1": 482, "symmetry": "Eu (⊥ c)", "relative_intensity": 2, "raman_active": false, "kinetic_energy": "O 81%", "motion": "bends C₃O₃N₃ groups"}, {"frequency_cm-1": 617, "symmetry": "Eg", "relative_intensity": null, "raman_active": true, "kinetic_energy": "N 44%, O 32%, C 24%", "motion": "bends C₃O₃N₃ groups"}, {"frequency_cm-1": 617, "symmetry": "Eu (⊥ c)", "relative_intensity": 2, "raman_active": false, "kinetic_energy": "N 43%, O 33%, C 24%", "motion": "bends C₃O₃N₃ groups"}, {"frequency_cm-1": 725, "symmetry": "Au (∥ c)", "relative_intensity": 0, "raman_active": false, "kinetic_energy": "O 61%, C 28%", "motion": "bends C₃O₃N₃ groups"}, {"frequency_cm-1": 726, "symmetry": "Ag", "relative_intensity": null, "raman_active": true, "kinetic_energy": "O 58%, C 29%", "motion": "bends C₃O₃N₃ groups"}, {"frequency_cm-1": 751, "symmetry": "Ag", "relative_intensity": null, "raman_active": true, "kinetic_energy": "O 51%, C 31%, N 19%", "motion": "bends C₃O₃N₃ groups"}, {"frequency_cm-1": 755, "symmetry": "Au (∥ c)", "relative_intensity": 0, "raman_active": false, "kinetic_energy": "O 48%, C 32%, N 20%", "motion": "bends C₃O₃N₃ groups"}, {"frequency_cm-1": 801, "symmetry": "Eg", "relative_intensity": null, "raman_active": true, "kinetic_energy": "C 84%", "motion": "bends C₃O₃N₃ groups"}, {"frequency_cm-1": 809, "symmetry": "Eu (⊥ c)", "relative_intensity": 0, "raman_active": false, "kinetic_energy": "C 84%", "motion": "bends C₃O₃N₃ groups"}, {"frequency_cm-1": 831, "symmetry": "Au (∥ c)", "relative_intensity": 4, "raman_active": false, "kinetic_energy": "C 65%, N 32%", "motion": "bends C₃O₃N₃ groups"}, {"frequency_cm-1": 849, "symmetry": "Ag", "relative_intensity": null, "raman_active": true, "kinetic_energy": "C 64%, N 32%", "motion": "bends C₃O₃N₃ groups"}, {"frequency_cm-1": 998, "symmetry": "Au (∥ c)", "relative_intensity": 0, "raman_active": false, "kinetic_energy": "N 97%", "motion": "stretches C–N symmetrically"}, {"frequency_cm-1": 1001, "symmetry": "Ag", "relative_intensity": null, "raman_active": true, "kinetic_energy": "N 97%", "motion": "stretches C–N symmetrically"}, {"frequency_cm-1": 1140, "symmetry": "Eu (⊥ c)", "relative_intensity": 13, "raman_active": false, "kinetic_energy": "N 63%, O 27%", "motion": "stretches C–N"}, {"frequency_cm-1": 1141, "symmetry": "Eg", "relative_intensity": null, "raman_active": true, "kinetic_energy": "N 63%, O 27%", "motion": "stretches C–N"}, {"frequency_cm-1": 1250, "symmetry": "Ag", "relative_intensity": null, "raman_active": true, "kinetic_energy": "N 53%, C 47%", "motion": "stretches C–N antisymmetrically"}, {"frequency_cm-1": 1251, "symmetry": "Au (∥ c)", "relative_intensity": 0, "raman_active": false, "kinetic_energy": "N 53%, C 47%", "motion": "stretches C–N antisymmetrically"}, {"frequency_cm-1": 1410, "symmetry": "Eg", "relative_intensity": null, "raman_active": true, "kinetic_energy": "C 71%, O 16%", "motion": "stretches C–O"}, {"frequency_cm-1": 1429, "symmetry": "Eu (⊥ c)", "relative_intensity": 72, "raman_active": false, "kinetic_energy": "C 73%, O 19%", "motion": "stretches C–O"}, {"frequency_cm-1": 1483, "symmetry": "Eu (⊥ c)", "relative_intensity": 100, "raman_active": false, "kinetic_energy": "C 61%, N 38%", "motion": "stretches C–N"}, {"frequency_cm-1": 1486, "symmetry": "Eg", "relative_intensity": null, "raman_active": true, "kinetic_energy": "C 64%, N 33%", "motion": "stretches C–N"}, {"frequency_cm-1": 1548, "symmetry": "Au (∥ c)", "relative_intensity": 0, "raman_active": false, "kinetic_energy": "C 78%, O 21%", "motion": "stretches C–O"}, {"frequency_cm-1": 1569, "symmetry": "Ag", "relative_intensity": null, "raman_active": true, "kinetic_energy": "C 78%, O 22%", "motion": "stretches C–O"}]}, "ground_state": {"method": "r²SCAN", "program": "dft", "energy_above_hull_meV_per_atom": 2, "magnetic_order": "none"}, "notes_on_the_results": {"notes": ["The Born charges, as means over directions and each element's atoms, are 2.80 for Ba, 2.59 for Mg, 1.91 for C, −1.77 for O and −1.51 for N."]}, "run_times": {"this_property": ["r²SCAN DFPT Γ-point phonons, permittivity and Born charges with their ground state (21 atoms, 50 k-points, 50-point k-mesh for the density and further k-points of its own for the field's response): 28 s on 16 vCPUs (AMD EPYC)."]}}